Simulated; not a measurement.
{"formula": "SrThP2", "space_group": "R-3m", "property": "Bader charges", "method": {"name": "r²SCAN+rVV10, with Bader's analysis of the density", "program": "our DFT code", "known_error": "In our tests on over 100 crystals, our DFT code's and VASP's mean charges of an element differed by 0.01 e in the median, and by about 0.3 e at most, in perchlorates, where our DFT code's match a calculation with all the electrons."}, "notes": ["A Bader charge is not an oxidation state: in a salt it's usually smaller, and in an alloy it also counts how the atoms share the space.", "Our own script averages the atoms' charges, and gives any maximum of the density on a bond between two like atoms of a non-metal or metalloid to those atoms.", "The values leave out spin–orbit coupling."], "caution": "The crystal's structure or ground state is in some doubt; see the notes after the results.", "structure": {"cell": {"a": 4.255, "c": 21.02}, "sites": [["Sr", "3a", 0, 0, 0], ["Th", "3b", 0, 0, 0.5], ["P", "6c", 0, 0, 0.2418]], "relaxed_in": "r²SCAN+rVV10", "starting_structure": "a calculated one from the Alexandria database"}, "values": {"mean_charges_e": {"Sr": 1.44, "Th": 2.1, "P": -1.77}, "mean_basin_volumes_Å3": {"Sr": 19.4, "Th": 22.4, "P": 34.0}}, "ground_state": {"method": "r²SCAN+rVV10", "program": "our DFT code", "energy_above_hull_meV_per_atom": 0, "magnetic_order": "none"}, "notes_on_the_results": {"notes": ["The remaining notes are on the crystal's structure and ground state.", "At its size, the gap in r²SCAN+rVV10 is typically 20 to 40% too narrow, by our tests, and can be under half the real one."]}, "run_times": {"this_property": ["Our DFT code, r²SCAN+rVV10 single point with Bader charges (4 atoms, 392 k-points): 9 s on 4 vCPUs (Intel Xeon)."]}}